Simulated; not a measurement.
{"material": "amorphous SiO₂/largely crystalline HfO₂ with an oxide layer of 50% Ba and 50% Yb", "family": "dipole layers between amorphous silica and largely crystalline hafnia", "design": {"dopant": "Ba", "codopant": "Yb", "share": 50}, "added_cations_1e14_per_cm2": {"Ba": 3.63, "Yb": 3.63}, "method": "Learned potentials made this structure. NEP89 quenched the two films, and PET-MAD relaxed them, and then, with every mass set to 25 u, melted the middle of the stack at 5000 K, held it at 3200 K for 4.5 ps, cooled it to 1400 K in 9 ps and then to 100 K, and relaxed it. r²SCAN in VASP at 420 eV (PAW, Γ point, dipole correction) then relaxed it for up to 12 steps, towards 0.12 eV/Å. Atoms tagged 0 stayed where the potentials put them, and those tagged 2 moved as one body. A threshold shift is the vacuum step of a blank, which is the same stack with a layer of HfO₂, less this stack's. The learned potential is poor for open 4f shells, so it melted Lu in place of Yb, and only the DFT relaxation tells the two apart. There Yb is trivalent, with its 4f electrons held in the core, so their levels are left out of the gap. Our DFT code has no PAW file of Eu, Gd or Yb with 4f in the core, so VASP calculated these cells. The undoped ones are our DFT code's.", "check_against_measurements": "This method missed its check: for six elements, differences between mean shifts were 0.32 V off, where 0.25 was allowed and predicting no change gives 0.44. That supports a large change's direction, and not its size. The other quantities are unchecked. No measured shift was compared for Ba. No measured shift was compared for Yb.", "limits": "There is no silicon channel, gate metal or fixed charge, and the layer was put at the interface by hand. The potentials have no explicit long-range electrostatics. PET-MAD's energies favour large dipoles more than r²SCAN's do, so it probably exaggerates differences between layers. The slab's free faces can set its gap. The melt's height is fixed by an assumed volume for each oxide, which the added thickness mostly repeats.", "note": "This is one small glass. Its step scatters from glass to glass by 0.6 to 1.2 V, depending on the layer, so only the mean of many is a prediction. A state's shares are of its weight inside VASP's PAW spheres, and another division would give other shares.", "zero_of_the_shifts": "The blank only adds HfO₂ to HfO₂, which should shift nothing, yet its vacuum step lies 0.26 ± 0.05 V from that of the stack with no layer, for an unknown cause. So the zero of these shifts is unsure by about that much, and those from the blank were mostly more negative than the measured ones.", "threshold_shift_of_all_cells_V": {"mean": -0.922, "standard_error": 0.08, "cells": 127, "mean_from_the_stack_with_no_layer": -0.654}, "r2SCAN": {"vacuum_step_hafnia_less_silica_eV": -2.281, "slab_gap_eV": 3.6, "highest_filled_state_shares": {"Si": 0.01, "O": 0.97, "Hf": 0.0, "Yb": 0.0, "Ba": 0.01}, "lowest_empty_state_shares": {"Si": 0.0, "O": 0.14, "Hf": 0.86, "Yb": 0.0, "Ba": 0.0}, "threshold_shift_V": 0.349, "largest_force_left_eV_per_angstrom": 0.239, "dopants": {"Ba": {"effective_coordination_number": 5.23, "oxygen_bond_angstrom": 2.683, "share_of_its_oxygens_on_Si": 0.61, "share_of_its_oxygens_on_Hf": 0.56}, "Yb": {"effective_coordination_number": 4.98, "oxygen_bond_angstrom": 2.182, "share_of_its_oxygens_on_Si": 0.26, "share_of_its_oxygens_on_Hf": 0.74}}, "Si_O_Si_bridges": 44, "oxygens_on_one_Si": 9, "O_O_bonds": 0}, "structure_from_the_learned_potentials": {"cell_angstrom": [10.5, 10.5, 30.0], "elements": "Si O O O O Si Si O O O Si O Si O O Si Si O Si Si O O O O O O O Si O O Si O O O O O O O Si O Si Si O O Si O Si O O O O Si O O O O Si O O O Si O O Si O O Si O O Si Si Si O Hf Hf O O O O O O O O Hf O Hf O O O O O Hf O Hf O Hf O O O O O Hf Hf O O Hf Hf O O O O O Hf Hf O O O O Hf Hf O O O O Hf Hf O O O O Hf Hf O O Hf Hf O Hf Hf O O O Hf O O Yb O O O Ba Yb Ba O O Yb Ba O Yb Ba O O O", "tags": "000001011011011100101010101100101100001101100101011011011110000110100100221222121111112221212121122121112212111222111122122112111222222112212211111111111111111111", "positions_angstrom": [[2.89, 8.423, 6.066], [7.888, 6.806, 6.414], [8.286, 2.009, 7.392], [9.665, 8.575, 5.918], [4.387, 8.602, 5.49], [9.97, 10.231, 12.321], [6.776, 9.222, 8.947], [8.154, 4.568, 10.776], [5.668, 4.656, 11.132], [8.072, 8.752, 8.083], [4.09, 0.951, 9.711], [0.088, 4.365, 10.239], [1.938, 3.24, 7.133], [7.334, 0.084, 9.672], [10.04, 6.04, 13.4], [9.386, 5.415, 10.122], [1.843, 8.073, 8.607], [3.144, 2.26, 6.653], [10.379, 7.18, 12.383], [1.388, 6.0, 6.608], [6.861, 2.271, 11.061], [4.971, 0.527, 5.9], [3.9, 8.69, 12.08], [1.742, 9.541, 5.708], [4.859, 5.393, 13.415], [8.966, 5.626, 8.602], [9.847, 6.77, 10.858], [5.22, 6.067, 11.984], [0.643, 9.047, 8.066], [0.4, 2.81, 6.828], [0.993, 0.879, 9.933], [2.182, 4.626, 6.37], [3.833, 6.381, 11.162], [7.632, 4.466, 15.407], [7.006, 9.18, 5.655], [5.868, 2.868, 6.345], [1.496, 6.551, 8.139], [10.315, 5.756, 6.31], [2.833, 7.601, 11.479], [6.274, 8.197, 10.054], [8.16, 8.385, 6.489], [7.247, 0.671, 11.174], [8.7, 0.652, 11.9], [10.125, 0.452, 6.438], [8.85, 5.644, 6.979], [1.158, 2.178, 10.896], [0.329, 9.528, 6.528], [2.182, 8.183, 10.13], [4.987, 1.571, 8.404], [0.515, 10.25, 11.012], [1.544, 7.453, 12.434], [9.874, 1.693, 7.41], [2.472, 0.624, 9.297], [4.682, 10.045, 10.214], [2.157, 7.042, 5.63], [6.32, 10.146, 12.071], [5.462, 8.892, 11.353], [2.355, 4.306, 11.468], [9.702, 8.664, 12.629], [5.635, 9.435, 7.82], [4.702, 1.822, 6.812], [6.578, 3.609, 8.706], [3.113, 8.473, 7.683], [8.829, 3.891, 16.287], [4.037, 1.955, 10.987], [1.97, 3.516, 8.718], [1.543, 3.668, 10.275], [10.328, 1.296, 8.894], [8.047, 4.34, 6.514], [6.808, 3.748, 10.339], [7.188, 3.207, 7.236], [5.518, 9.542, 6.207], [3.472, 2.122, 22.682], [10.471, 0.652, 24.075], [1.518, 7.455, 18.948], [6.967, 2.122, 22.687], [5.216, 4.609, 24.452], [5.222, 7.05, 24.503], [1.671, 8.631, 20.791], [5.223, 9.859, 24.448], [10.255, 1.263, 19.184], [6.801, 3.631, 18.806], [3.183, 0.497, 18.64], [3.463, 9.864, 20.351], [8.887, 4.598, 17.752], [0.166, 4.896, 20.363], [10.468, 4.65, 22.495], [10.466, 7.373, 22.69], [10.477, 9.901, 22.491], [8.704, 9.231, 20.704], [1.724, 9.856, 24.446], [5.41, 7.342, 18.716], [3.469, 4.65, 22.496], [3.487, 4.53, 20.451], [10.469, 2.124, 22.689], [6.798, 4.88, 20.324], [0.352, 9.077, 18.483], [3.47, 7.371, 22.692], [8.717, 4.609, 24.45], [10.198, 6.609, 19.6], [6.974, 7.369, 22.684], [1.458, 4.384, 16.869], [0.061, 10.002, 20.278], [1.694, 3.387, 20.896], [1.724, 1.798, 24.498], [3.472, 0.652, 24.073], [3.569, 2.271, 15.63], [8.716, 7.054, 24.51], [7.452, 1.151, 19.371], [5.098, 0.598, 20.483], [8.792, 3.847, 20.608], [3.476, 9.896, 22.491], [6.97, 5.903, 24.079], [8.718, 3.239, 22.977], [4.902, 5.805, 19.942], [3.447, 3.256, 18.942], [2.041, 5.893, 20.195], [6.182, 9.229, 18.391], [6.968, 0.654, 24.078], [8.719, 8.489, 22.975], [5.21, 8.583, 20.82], [1.717, 4.606, 24.451], [8.724, 9.862, 24.443], [3.104, 0.191, 15.517], [8.684, 2.637, 18.788], [1.719, 8.487, 22.974], [3.472, 8.352, 18.68], [1.784, 0.645, 20.658], [5.021, 1.498, 16.975], [5.217, 1.802, 24.505], [5.219, 3.241, 22.977], [5.222, 8.487, 22.976], [1.713, 7.048, 24.504], [6.97, 9.899, 22.494], [10.465, 5.902, 24.08], [6.792, 9.934, 20.264], [5.266, 3.481, 20.916], [1.72, 3.24, 22.975], [3.467, 5.901, 24.082], [7.208, 6.626, 19.47], [8.718, 1.802, 24.504], [6.971, 4.647, 22.496], [1.786, 2.044, 19.162], [0.595, 3.792, 18.701], [8.795, 2.296, 16.765], [5.506, 4.911, 15.397], [1.791, 2.278, 17.016], [10.368, 4.084, 15.658], [3.338, 4.304, 16.171], [2.659, 0.241, 12.891], [4.277, 10.06, 17.124], [0.265, 0.454, 16.168], [5.592, 6.592, 16.936], [0.148, 0.438, 13.59], [3.999, 3.429, 12.558], [8.738, 7.067, 17.507], [1.378, 6.325, 17.324], [5.327, 2.11, 18.996], [10.485, 3.603, 13.081], [6.0, 7.444, 12.233], [2.508, 2.583, 13.893], [5.047, 2.964, 14.499]]}, "structure_after_r2SCAN": {"cell_angstrom": [10.5, 10.5, 30.0], "elements": "Si O O O O Si Si O O O Si O Si O O Si Si O Si Si O O O O O O O Si O O Si O O O O O O O Si O Si Si O O Si O Si O O O O Si O O O O Si O O O Si O O Si O O Si O O Si Si Si O Hf Hf O O O O O O O O Hf O Hf O O O O O Hf O Hf O Hf O O O O O Hf Hf O O Hf Hf O O O O O Hf Hf O O O O Hf Hf O O O O Hf Hf O O O O Hf Hf O O Hf Hf O Hf Hf O O O Hf O O Yb O O O Ba Yb Ba O O Yb Ba O Yb Ba O O O", "tags": "000001011011011100101010101100101100001101100101011011011110000110100100221222121111112221212121122121112212111222111122122112111222222112212211111111111111111111", "positions_angstrom": [[2.89, 8.423, 6.066], [7.888, 6.806, 6.414], [8.286, 2.009, 7.392], [9.665, 8.575, 5.918], [4.387, 8.602, 5.49], [9.958, 10.219, 12.302], [6.776, 9.222, 8.947], [8.183, 4.522, 10.772], [5.687, 4.668, 11.103], [8.072, 8.752, 8.083], [4.08, 0.939, 9.693], [0.117, 4.398, 10.244], [1.938, 3.24, 7.133], [7.3, 0.091, 9.68], [10.008, 6.009, 13.378], [9.388, 5.413, 10.116], [1.843, 8.073, 8.607], [3.144, 2.26, 6.653], [10.364, 7.156, 12.37], [1.388, 6.0, 6.608], [6.842, 2.272, 11.082], [4.971, 0.527, 5.9], [3.88, 8.652, 12.099], [1.742, 9.541, 5.708], [4.79, 5.393, 13.354], [8.966, 5.626, 8.602], [9.814, 6.782, 10.847], [5.206, 6.068, 11.936], [0.643, 9.047, 8.066], [0.4, 2.81, 6.828], [0.991, 0.888, 9.924], [2.182, 4.626, 6.37], [3.844, 6.394, 11.073], [7.536, 4.509, 15.39], [7.006, 9.18, 5.655], [5.868, 2.868, 6.345], [1.496, 6.551, 8.139], [10.315, 5.756, 6.31], [2.819, 7.575, 11.459], [6.255, 8.203, 10.051], [8.16, 8.385, 6.489], [7.215, 0.668, 11.185], [8.667, 0.621, 11.908], [10.125, 0.452, 6.438], [8.85, 5.644, 6.979], [1.165, 2.19, 10.886], [0.329, 9.528, 6.528], [2.152, 8.192, 10.136], [4.987, 1.571, 8.404], [0.497, 10.262, 10.998], [1.534, 7.392, 12.416], [9.874, 1.693, 7.41], [2.464, 0.63, 9.275], [4.62, 10.024, 10.231], [2.157, 7.042, 5.63], [6.273, 10.147, 12.076], [5.43, 8.884, 11.348], [2.383, 4.316, 11.458], [9.718, 8.653, 12.63], [5.635, 9.435, 7.82], [4.702, 1.822, 6.812], [6.578, 3.609, 8.706], [3.113, 8.473, 7.683], [8.753, 3.902, 16.224], [4.036, 1.952, 10.961], [1.97, 3.516, 8.718], [1.562, 3.682, 10.269], [10.328, 1.296, 8.894], [8.047, 4.34, 6.514], [6.816, 3.739, 10.332], [7.188, 3.207, 7.236], [5.518, 9.542, 6.207], [3.383, 2.138, 22.531], [10.382, 0.668, 23.924], [1.42, 7.441, 18.83], [6.878, 2.138, 22.535], [5.128, 4.625, 24.301], [5.134, 7.066, 24.352], [1.576, 8.632, 20.659], [5.134, 9.875, 24.297], [10.165, 1.267, 19.075], [6.708, 3.615, 18.668], [3.092, 0.482, 18.506], [3.363, 9.857, 20.208], [8.833, 4.593, 17.703], [0.077, 4.887, 20.21], [10.38, 4.666, 22.344], [10.377, 7.389, 22.538], [10.388, 9.917, 22.34], [8.62, 9.228, 20.585], [1.635, 9.872, 24.295], [5.315, 7.338, 18.633], [3.38, 4.666, 22.345], [3.391, 4.52, 20.313], [10.381, 2.14, 22.538], [6.7, 4.859, 20.177], [0.261, 9.072, 18.368], [3.381, 7.387, 22.541], [8.629, 4.625, 24.299], [10.12, 6.611, 19.485], [6.885, 7.385, 22.532], [1.374, 4.392, 16.762], [-0.029, 10.006, 20.148], [1.611, 3.384, 20.763], [1.635, 1.814, 24.347], [3.384, 0.668, 23.922], [3.491, 2.274, 15.56], [8.627, 7.07, 24.359], [7.353, 1.135, 19.263], [5.003, 0.563, 20.343], [8.705, 3.829, 20.477], [3.387, 9.912, 22.34], [6.881, 5.919, 23.928], [8.629, 3.255, 22.826], [4.812, 5.771, 19.791], [3.36, 3.234, 18.82], [1.956, 5.877, 20.038], [6.132, 9.2, 18.281], [6.88, 0.67, 23.926], [8.63, 8.505, 22.823], [5.125, 8.569, 20.687], [1.628, 4.622, 24.3], [8.635, 9.878, 24.292], [3.028, 0.202, 15.43], [8.583, 2.616, 18.678], [1.63, 8.503, 22.823], [3.385, 8.338, 18.582], [1.697, 0.637, 20.519], [4.943, 1.466, 16.878], [5.129, 1.818, 24.354], [5.13, 3.257, 22.826], [5.134, 8.503, 22.825], [1.625, 7.064, 24.353], [6.881, 9.915, 22.343], [10.376, 5.918, 23.929], [6.707, 9.925, 20.134], [5.17, 3.476, 20.781], [1.632, 3.256, 22.824], [3.378, 5.917, 23.931], [7.11, 6.608, 19.357], [8.629, 1.818, 24.353], [6.882, 4.663, 22.344], [1.706, 2.035, 19.025], [0.55, 3.796, 18.575], [8.704, 2.3, 16.681], [5.41, 4.925, 15.342], [1.708, 2.281, 16.897], [10.28, 4.077, 15.575], [3.262, 4.307, 16.093], [2.649, 0.234, 12.813], [4.221, 10.037, 16.992], [0.217, 0.386, 16.106], [5.493, 6.613, 16.849], [0.142, 0.444, 13.563], [4.004, 3.418, 12.526], [8.625, 7.073, 17.388], [1.275, 6.334, 17.201], [5.239, 2.091, 18.889], [10.434, 3.54, 13.022], [5.985, 7.439, 12.224], [2.48, 2.563, 13.826], [4.999, 2.977, 14.478]]}, "run_times": ["melt and quench of 2 cells with the learned potential PET-MAD, 64 runs (162 atoms): 2,030 to 5,521 s each on 4 vCPUs (AMD EPYC, Intel Xeon).", "r²SCAN relaxation in VASP, 128 runs (162 atoms): 865 to 6,816 s each on 16 vCPUs (AMD EPYC, Intel Xeon).", "HSE06 single point in VASP, 4 runs (162 atoms): 1,138 to 2,024 s each on 16 vCPUs (AMD EPYC, Intel Xeon)."]}